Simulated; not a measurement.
{"title": "SnCl₃* + H* → SnCl₂* + HCl(g), at two bonded surface atoms (Ge–SnCl₃ and Ge–H) on otherwise H-covered Si(110)", "sort": "elimination from an adsorbed fragment", "process": "epitaxy on Si from the vapour, or its doping, pretreatment or contamination", "equation": "SnCl₃* + H* → SnCl₂* + HCl(g)", "surface": "H-covered Si(110): unreconstructed. Each dangling bond bears H, except at the reacting site. The site is two bonded surface atoms (Ge and Ge), of which the first bears SnCl₃ and the second H. In the equation, * marks a group on the surface.", "series": [{"series": "elimination from an adsorbed fragment, as the reaction changes (crystal: Si; face: (110); cover of the other sites: H; site: two bonded surface atoms; site's atoms: Ge and Ge)", "what_changes": "the reaction", "here": "SnCl₃* + H* → SnCl₂* + HCl(g), at two bonded surface atoms (Ge–SnCl₃ and Ge–H)"}, {"series": "elimination from an adsorbed fragment, as the face changes (reaction: SnCl₃* + H* → SnCl₂* + HCl(g); crystal: Si; cover of the other sites: H; site's atoms: Ge and Ge)", "what_changes": "the face", "here": "(110), at two bonded surface atoms (Ge–SnCl₃ and Ge–H)"}, {"series": "elimination from an adsorbed fragment, as the site's atoms change (reaction: SnCl₃* + H* → SnCl₂* + HCl(g); crystal: Si; face: (110); cover of the other sites: H; site: two bonded surface atoms)", "what_changes": "the site's atoms", "here": "at two bonded surface atoms (Ge–SnCl₃ and Ge–H)"}], "method": {"slab": "The slab has 5 atomic layers, and was built at the bulk's r²SCAN+rVV10 lattice constants. Its lowest layer is held, as is the underside's ending of H. The top's reconstruction and cover were chosen, and weren't tested against others. For this record DFT relaxed all but the 24 held atoms of the slab's 87 (SnGe₂Si₅₈H₂₃Cl₃), in a periodic cell of 11.53 by 10.87 Å at 90° (1.25 nm²) that is 25 Å high. Any DFT that went into making the slab beforehand, as for its lattice constants, was done in our DFT code, another plane-wave PAW code.", "dft": "Plane-wave PAW DFT in VASP 6.6.1, with a cutoff of 500 eV, a 2×2 mesh of k-points shifted from Γ by 0.5 and 0.5 of a step, Gaussian smearing of 0.02 eV and a dipole correction. Each gas is one molecule in a box, at the same cutoff. The PAW datasets are VASP's Cl_h, Ge_d, H_GW, Si and Sn_d, whose projectors are applied in real space on slabs. Structures were converged on r²SCAN+rVV10's own forces, to 0.03 eV/Å unless a doubt says otherwise, by our optimiser, in which a learned potential only chooses the next point. Each energy is then a single point from a fresh start, with its total moment held at a whole number. Where a closed shell on a slab had orbitals that polarise easily, or a narrow gap, a start with opposed moments was tried too, and a triplet if that won, if the gap was narrow or, in r²SCAN+rVV10, if one atom had filled and empty levels close together. A molecule with a small gap was tried at other total moments. Other methods began from r²SCAN+rVV10's moments, and on a slab kept an open shell's total. The lowest state is given, and that search can miss a lower one. The values in HSE06-D3(BJ), rev-vdW-DF2 and RPBE are such single points on r²SCAN+rVV10's structures, and not those methods' own minima or saddles. RPBE has no dispersion term, so can put a state that dispersion binds, as it does a large adsorbed molecule, far too high. Short launches in RPBE start each run, seed its spins, and print the charges of r²SCAN+rVV10's orbitals, which they then hold still. Their energies and forces, of which VASP can warn, aren't used.", "search": "Paths were searched with the potential PET-MAD (PET-MAD-S 1.6, learned from r²SCAN without spin), with D3(BJ) added. From 6 choices of reacting atoms it relaxed 96 poses with the bonds half made, tried to climb from 15 of them to saddles, and drove the bonds from 10 other starts, and found 9 paths, repeats included. The choices were of these sorts: the group's Cl leaves with the other site's H; the group's Cl leaves with the other site's H, and its Sn atom bonds to that site. 2 of the lowest paths were then tried in DFT. The record gives one that runs downhill from the gas if there is one, and otherwise the lowest, preferring those without side reactions. A lower path, or another reaction altogether, may exist.", "clusters": "A value “on a cluster” is the slab's in HSE06-D3(BJ), plus the named method's less HSE06-D3(BJ)'s on H9Cl3Ge2Si2Sn, which is cut from each structure around the reacting atoms, with H on its 7 cut bonds. A gas is its own cluster. Those runs are PySCF's, all-electron and scalar-relativistic (X2C), with density fitting and no counterpoise correction. The functionals are in x2c-TZVPPall with added diffuse functions, and the VV10 and rVV10 terms are evaluated on densities that were converged without them. CCSD(T) is on restricted Hartree–Fock orbitals in x2c-TZVPPall, with a frozen core, and without the empty natural orbitals that MP2 and HSE06 hardly fill. MP2 adds those orbitals and the step to x2c-QZVPPall with diffuse functions, without extrapolating. Whatever the cluster leaves out, such as most of a molecule's binding by dispersion, stays the hybrid's. As a test of the cut, the change from r²SCAN+rVV10 to HSE06-D3(BJ) in the reaction energy differs by 0.03 eV between cluster and slab, or 2% of that value. In six other cases, ωB97M-V's values on a cluster lay a mean 0.07 eV (6%) from its values on the whole slab in our DFT code, mostly binding more, and 0.19 eV (25%) for one adsorption.", "zero_point_terms": "They are harmonic, from the vibrations of 10 atoms at and around the reacting bonds, with all the others held. Each is for r²SCAN+rVV10's own states, and needn't suit a method whose value is between others. DFT's are from central differences of 0.03 Å, which soften the turning of an X–H, so that a free H₂'s or HF's reads up to about 200i cm⁻¹. "}, "known_errors": ["This sort of step hasn't been checked against measurements. Where 17 of our saddles' energies from the gas were set against experiments, mostly for small molecules on silicon and metals, r²SCAN+rVV10 was off by 0.38 eV on average (70% of their mean size), and too low in 16. On the same structures the error was 0.30 eV (55%) in rev-vdW-DF2, 0.28 eV (51%) in RPBE. These checks, and any counts of repeated searches, are from calculations in our DFT code, another code. On our DFT code's structures for 81 cases, VASP's barriers and energies differed from that code's by a mean 0.016 eV in r²SCAN+rVV10 (1.4% of their mean size), by 0.009 eV or less in HSE06-D3(BJ) and RPBE (under 1%), and by 0.031 eV in rev-vdW-DF2 (3%). In the 38 quickest of 64 cases that were repeated whole, r²SCAN+rVV10's values differed by a median 0.013 eV (1%). But three of those searches ended with another path or site, and had values up to fourfold, or 1.5 eV, apart.", "In 94 random steps of this kind, a second search with two to four times the tries found a path more than 0.1 eV lower, or one with no barrier, in 6, where barriers averaged 1.0 eV. Six slower ones hadn't ended, and neither search can find a mechanism that wasn't among its routes.", "In our DFT code, a finer k-mesh moved barriers and reaction energies by under 0.01 eV on average (under 1%), and by 0.17 eV at most.", "Energies are electronic ones, extrapolated to no smearing, with no zero-point, thermal or entropy terms and no spin–orbit coupling. They hold for this slab and coverage, and the slab's size wasn't varied for this case."], "reacting_bonds": {"site_and_mechanism": "the group's Cl leaves with the other site's H, and its Sn atom bonds to that site", "bonds_to_form": ["Cl85–H83", "Sn84–Ge2"], "bonds_to_break": ["Sn84–Cl85", "Ge2–H83"]}, "outcome": "No saddle was found. The path rose to a shallow minimum 1.96 eV above its start. So as far as it was followed, the step needs only the rise to the products apart. The rest of the way to the gas wasn't calculated.", "values": [{"quantity": "rise with no saddle", "definition": "The energy of the products apart less that of the surface before the step. r²SCAN+rVV10 found no saddle on the way. The other methods didn't test for one.", "eV": {"r²SCAN+rVV10": 2.11, "CCSD(T) on a cluster": 2.15, "HSE06-D3(BJ)": 2.12, "rev-vdW-DF2": 1.92, "RPBE": 1.45, "ωB97M-V on a cluster": 2.29}, "agreement": "The slab's 3 methods with dispersion span 0.20 eV, or 9% of r²SCAN+rVV10's value.", "zero_point_term_to_add_eV": {"r²SCAN+rVV10": -0.05}}, {"quantity": "largest rise", "definition": "Each method's own largest rise from one state to a later one, between the reactants and the products, among the states that it calculated. In r²SCAN+rVV10 it's from the surface before the step to the products apart.", "eV": {"r²SCAN+rVV10": 2.11, "CCSD(T) on a cluster": 2.15, "HSE06-D3(BJ)": 2.12, "rev-vdW-DF2": 1.92, "RPBE": 1.52, "ωB97M-V on a cluster": 2.29}, "agreement": "The slab's 3 methods with dispersion span 0.20 eV, or 9% of r²SCAN+rVV10's value.", "zero_point_term_to_add_eV": {"r²SCAN+rVV10": -0.05}}, {"quantity": "reaction energy", "definition": "The energy of the products apart less that of the surface before the step. It's negative where the step releases energy. The surface after was relaxed from this path's end, and may not be in its lowest form.", "eV": {"r²SCAN+rVV10": 2.11, "CCSD(T) on a cluster": 2.15, "HSE06-D3(BJ)": 2.12, "rev-vdW-DF2": 1.92, "RPBE": 1.45, "ωB97M-V on a cluster": 2.29}, "agreement": "The slab's 3 methods with dispersion agree on the sign, and span 0.20 eV, or 9% of r²SCAN+rVV10's value. RPBE, without dispersion, has the same sign as r²SCAN+rVV10.", "zero_point_term_to_add_eV": {"r²SCAN+rVV10": -0.05}}, {"quantity": "reaction energy before anything leaves", "definition": "The energy of the path's end less that of the surface before the step.", "eV": {"r²SCAN+rVV10": 1.96, "CCSD(T) on a cluster": 2.06, "HSE06-D3(BJ)": 1.95, "rev-vdW-DF2": 1.68, "RPBE": 1.52, "ωB97M-V on a cluster": 2.15}, "agreement": "The slab's 3 methods with dispersion agree on the sign, and span 0.28 eV, or 14% of r²SCAN+rVV10's value. RPBE, without dispersion, has the same sign as r²SCAN+rVV10.", "zero_point_term_to_add_eV": {"r²SCAN+rVV10": -0.03}}, {"quantity": "desorption energy of what leaves", "definition": "The energy of the products apart less that of the path's end. It includes the surface's relaxation afterwards, and no barrier to it was searched for.", "eV": {"r²SCAN+rVV10": 0.15, "CCSD(T) on a cluster": 0.09, "HSE06-D3(BJ)": 0.17, "rev-vdW-DF2": 0.25, "RPBE": -0.07, "ωB97M-V on a cluster": 0.14}, "agreement": "The slab's 3 methods with dispersion agree on the sign, and span 0.10 eV, or 67% of r²SCAN+rVV10's value. RPBE, without dispersion, has the opposite sign to r²SCAN+rVV10.", "zero_point_term_to_add_eV": {"r²SCAN+rVV10": -0.02}}], "notes": ["HSE06-D3(BJ)'s exact exchange is on VASP's coarser grid (PRECFOCK = Fast). "], "states": {"about": "All of these are r²SCAN+rVV10's, unless a key names another method. An atom's number is its place in the cell, and a bonded neighbour is any atom within about 1.3 times the sum of the covalent radii, which at a saddle can be a mere contact. Energies count from the surface before the step, with any arriving gas far away. Stiff vibrations are the harmonic ones above 1300 cm⁻¹, of the atoms around the reacting bonds alone. A slab's gap and edges are those of the whole thin slab at its k-points, surface states and underside included, so they aren't the material's own. Those points omit Γ, so they can overstate even the slab's gap, and serve only to compare states. Where a molecule has no bound empty level, its LUMO is a state of its box. The dipole is the whole cell's, and is positive where its positive end is on top. Bader's charges are left out where their basins were doubtful, and on a slab with covalent bonds between like atoms, where their signs can mislead. Hirshfeld's are on another scale, and are usually several times smaller. ", "in_order": [{"state": "the surface before the step", "is": "a minimum", "energy_eV": 0.0, "lengths_Å": {"Cl85–H83": 6.07, "Sn84–Ge2": 3.94, "Sn84–Cl85": 2.35, "Ge2–H83": 1.53}, "stiff_vibrations_per_cm": [2087, 2174], "bonded_neighbours_Å": {"Ge2": "H83 1.53, Si4 2.37, Si14 2.39, Ge5 2.43", "H83": "Ge2 1.53", "Sn84": "Cl87 2.35, Cl85 2.35, Cl86 2.35, Ge5 2.66", "Cl85": "Sn84 2.35"}, "hirshfeld_charges_e": {"Ge2": 0.05, "H83": -0.05, "Sn84": 0.43, "Cl85": -0.15}, "gap_eV": {"r²SCAN+rVV10": 2.01, "HSE06-D3(BJ)": 2.44}, "band_edges_from_the_vacuum_eV": {"r²SCAN+rVV10": {"highest_filled": -6.27, "lowest_empty": -4.26}, "HSE06-D3(BJ)": {"highest_filled": -6.52, "lowest_empty": -4.07}}, "dipole_e_Å": -0.68}, {"state": "the path's start", "is": "a minimum", "energy_eV": 0.0, "lengths_Å": {"Cl85–H83": 3.26, "Sn84–Ge2": 3.95, "Sn84–Cl85": 2.35, "Ge2–H83": 1.53}}, {"state": "the path's end", "is": "a minimum", "energy_eV": 1.96, "lengths_Å": {"Cl85–H83": 1.3, "Sn84–Ge2": 2.97, "Sn84–Cl85": 4.51, "Ge2–H83": 2.69}, "stiff_vibrations_per_cm": [2159, 2662], "bonded_neighbours_Å": {"Ge2": "Si4 2.41, Si14 2.44, Ge5 2.48, Sn84 2.97", "H83": "Cl85 1.30", "Sn84": "Cl87 2.34, Cl86 2.34, Ge5 2.67, Ge2 2.97", "Cl85": "H83 1.30"}, "hirshfeld_charges_e": {"Ge2": -0.07, "H83": 0.06, "Sn84": 0.39, "Cl85": -0.1}, "gap_eV": {"r²SCAN+rVV10": 1.49, "HSE06-D3(BJ)": 1.91}, "dipole_e_Å": -0.57}, {"state": "the surface after the step", "is": "a minimum", "lengths_Å": {"Sn84–Ge2": 2.65}, "stiff_vibrations_per_cm": [2168], "bonded_neighbours_Å": {"Ge2": "Si14 2.37, Si4 2.38, Ge5 2.46, Sn84 2.65", "Sn84": "Cl87 2.35, Cl86 2.35, Ge2 2.65, Ge5 2.67"}, "hirshfeld_charges_e": {"Ge2": -0.02, "Sn84": 0.35}, "gap_eV": {"r²SCAN+rVV10": 1.48, "HSE06-D3(BJ)": 1.92}, "band_edges_from_the_vacuum_eV": {"r²SCAN+rVV10": {"highest_filled": -5.96, "lowest_empty": -4.48}, "HSE06-D3(BJ)": {"highest_filled": -6.2, "lowest_empty": -4.28}}, "dipole_e_Å": -0.52}, {"state": "the leaving gas", "is": "a molecule of HCl", "lengths_Å": {"Cl85–H83": 1.28}, "stiff_vibrations_per_cm": [2979], "bonded_neighbours_Å": {"H83": "Cl85 1.28", "Cl85": "H83 1.28"}, "hirshfeld_charges_e": {"H83": 0.11, "Cl85": -0.11}, "homo_lumo_gap_eV": {"r²SCAN+rVV10": 7.79, "HSE06-D3(BJ)": 8.31}}]}, "structures": {"about": "Positions in Å of the reacting groups and the atoms that hold them, with the vacuum along +z. The slab is periodic in its plane, so two bonded atoms may be printed a cell apart. The minima and saddles are r²SCAN+rVV10's.", "the path's start": "Ge2 3.79 1.33 14.91; Si4 1.89 2.74 14.89; Ge5 5.80 2.69 14.87; Si14 3.85 -0.03 12.95; H83 3.83 0.43 16.15; Sn84 5.82 3.71 17.33; Cl85 4.01 2.73 18.46; Cl86 7.71 2.86 18.42; Cl87 5.75 5.91 18.13", "the path's end": "Ge2 3.75 1.13 15.18; Si4 1.94 2.70 14.87; Ge5 5.71 2.52 14.57; Si14 3.82 -0.03 13.04; H83 3.81 -0.49 17.33; Sn84 5.23 2.75 17.19; Cl85 3.70 -1.34 18.30; Cl86 6.36 1.34 18.68; Cl87 3.52 3.61 18.53"}, "run_times": ["relaxations with the learned potential PET-MAD and D3(BJ) (87 atoms): 25 s on 8 vCPUs (AMD EPYC).", "search for the step's paths with the learned potential PET-MAD and D3(BJ) (87 atoms): 1,735 s on 16 vCPUs (Intel Xeon).", "single points of a molecule or a capped cluster in HSE06-D3(BJ), ωB97M-V, r²SCAN+rVV10, in a triple-zeta basis, in PySCF, 2 runs (17 atoms): 149 to 155 s each on 16 vCPUs (AMD EPYC).", "CCSD(T) of a molecule or a capped cluster in a triple-zeta basis, with MP2 in a quadruple-zeta one, in PySCF, 3 runs (15 to 17 atoms): 1,104 to 2,581 s each on 16 vCPUs (AMD EPYC).", "single points of a molecule or a capped cluster in HSE06-D3(BJ), ωB97M-V, r²SCAN+rVV10, in a triple-zeta basis, in PySCF, 2 runs (2 to 15 atoms): 8 to 144 s each on 8 vCPUs (AMD EPYC).", "CCSD(T) of a molecule or a capped cluster in a triple-zeta basis, with MP2 in a quadruple-zeta one, in PySCF (2 atoms): 6 s on 8 vCPUs (AMD EPYC)."]}